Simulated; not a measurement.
{"formula": "La2Pt2Au", "space_group": "P4/mbm", "property": "plasma frequency and Fermi velocity", "method": {"name": "r²SCAN", "program": "The DFT code and BoltzTraP2 26.3.1", "known_error": "In our tests on 28 metals, its plasma frequencies missed the measured ones by 13% in the median and were mostly too high, most of all in the magnets Fe and FeSn, at 1.7 and 2.6 times the measured."}, "notes": ["BoltzTraP2 interpolated the bands from 1485 irreducible k-points. The sums over the Fermi surface are at 300 K, without spin–orbit coupling. The plasma frequency is Drude's, unscreened. All electrons are taken to have one mean free path λ, which isn't calculated. Correlations that make electrons heavier are left out."], "structure": {"cell": {"a": 7.863, "c": 3.874}, "sites": [["La", "4g", 0.1747, 0.6747, 0], ["Pt", "4h", 0.3708, 0.8708, 0.5], ["Au", "2b", 0, 0, 0.5]], "relaxed_in": "r²SCAN", "starting_structure": "a calculated one from the Alexandria database"}, "values": {"plasma_frequency_eV": 3.64, "rms_fermi_velocity_1e5_m_per_s": 4.2, "resistivity_times_mean_free_path_1e-16_ohm_m2": 17.3, "lowest_plasma_frequency_eV": 3.56, "highest_plasma_frequency_eV": 3.8, "resistivity_times_mean_free_path_along_best_axis_1e-16_ohm_m2": 15.4, "resistivity_times_mean_free_path_along_worst_axis_1e-16_ohm_m2": 18.5}, "ground_state": {"method": "r²SCAN", "program": "dft", "energy_above_hull_meV_per_atom": 3, "magnetic_order": "none"}, "notes_on_the_results": {"notes": ["The plasma frequency is 3.56 eV in the ab plane and 3.80 along c, with a root mean square of 3.64. On their own k-mesh, these sums have 0.69 states per eV and atom at the Fermi level.", "The resistivity times λ is 18.5 × 10⁻¹⁶ Ω m² in the ab plane and 15.4 along c, with a harmonic mean of 17.3."]}, "run_times": {"this_property": ["r²SCAN single point with band energies (10 atoms, 180 k-points, bands at 42 k-points): 22 s on 4 vCPUs (AMD EPYC).", "r²SCAN single point with band energies, 9 runs (10 atoms, 180 k-points): from 15 s (bands at 100 k-points) to 31 s (bands at 742 k-points) on 16 vCPUs (AMD EPYC), summing to 3.5 min.", "BoltzTraP2, band interpolation and Boltzmann transport, 5 runs (10 atoms): from 6 s (8 bands, 42 irreducible k-points) to 24 s (10 bands, 1,485 irreducible k-points) on 4 vCPUs (AMD EPYC), summing to 56 s.", "Together these used 62 vCPU-minutes."]}}